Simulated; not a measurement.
{"formula": "FrAs4O6At", "space_group": "P6/mmm", "property": "refractive index and optical absorption", "method": {"name": "r²SCAN with spin–orbit coupling, by independent particles, with the shift that would give HSE06's gap without the coupling, and without excitons, local fields or phonons", "program": "dft", "known_error": "In our tests it missed 15 measured gaps of compounds of Tl, Pb or Bi by 0.4 eV on average, mostly too low, and eight refractive indices were 4% too high."}, "notes": ["Each transition is smeared by 0.1 eV, which limits how well an onset is placed.", "The remaining notes are on the crystal's structure and ground state.", "Nearly all the compounds of At and Fr from which the hull is built are copies of like elements' compounds, so a missing competing phase is likelier than usual.", "Spin–orbit coupling, left out unless a result names it, is strong in At. In our r²SCAN tests it raised four astatides' formation energies by 0.2 eV per At atom, lowered KAtF₄'s by as much, and narrowed the astatides' gaps by up to 0.9 eV.", "The gap in r²SCAN+rVV10 is typically 20 to 30% too narrow, by our tests.", "With spin–orbit coupling a gap in r²SCAN+rVV10 is usually too narrow, so it needn't be nearer the real one than the gap without."], "structure": {"cell": {"a": 5.308, "c": 9.965}, "sites": [["Fr", "1a", 0, 0, 0], ["As", "4h", "1/3", "2/3", 0.299], ["O", "6i", 0.5, 0, 0.2016], ["At", "1b", 0, 0, 0.5]], "relaxed_in": "r²SCAN+rVV10", "starting_structure": "a guess, made by putting other elements into another crystal's structure, with its cell estimated from like compounds, by learned potentials and a fit to DFT's volumes"}, "values": {"refractive_index_at_long_wavelengths": 2.13, "electronic_permittivity": 4.55, "refractive_index_at_589_nm": 2.25, "refractive_index_at_589_nm_by_polarisation": {"across c": 2.32, "along c": 2.11}, "birefringence_at_long_wavelengths": 0.164, "birefringence_at_589_nm": 0.21, "abbe_number": 12, "onset_of_direct_absorption_at_1_per_μm_eV": 3.4, "onset_above_band_gap_eV": 0.46, "onset_of_direct_absorption_at_10_per_μm_eV": 3.53, "direct_absorption_at_589_nm_per_μm": 0, "efficiency_of_an_ideal_solar_cell_0.5_μm_thick_by_direct_absorption_percent": 1.4}, "ground_state": {"method": "r²SCAN+rVV10", "program": "dft", "energy_above_hull_meV_per_atom": 0, "magnetic_order": "none"}, "notes_on_the_results": {"notes": ["Every transition is moved up by 0.50 eV, which without the coupling would make the least direct gap 3.74 eV, as in HSE06. The coupling narrows r²SCAN's least direct gap by 0.35 eV, to 2.89 eV, which the shift makes 3.40 eV. It narrows r²SCAN's band gap by 0.25 eV, and the same change turns the 3.20 eV in HSE06 into 2.95 eV.", "The polarisations' onsets lie close together: their spread, from where one reaches 1 per μm to where all do, is 0.06 eV.", "Up to 10 eV, the mean ε₂, smoothed by 0.1 eV, has peaks of 4.3 at 3.7 eV, 8.5 at 4.8 eV and 5.0 at 7.5 eV.", "Sunlight (AM1.5G) offers 2.2 mA/cm² above the band gap of 2.95 eV, of which a film 500 nm thick on a mirror, with no reflection at its front, absorbs 0.6 by direct transitions. With only the radiative loss of a perfect absorber with that gap, a film's efficiency would be 1.4%. With so indirect a gap a real film also absorbs with a phonon's help, as silicon does, and could be far more efficient.", "Without the coupling, by the same functional and shift, absorption would reach 1 per μm at 3.74 eV, which is 0.54 eV above its band gap of 3.20 eV; the spread between polarisations would be 0.11 eV; the index at 589 nm would be 2.20; the Abbe number would be 15.4; a film's efficiency would be 0.4%."]}, "run_times": {"this_property": ["r²SCAN single point, 2 runs (12 atoms): 12 s (75 k-points) and 16 s (196 k-points) on 4 vCPUs (Intel Xeon).", "r²SCAN single point with band energies, 2 runs (12 atoms, 75 k-points): 19 s (bands at 9 k-points) and 22 s (bands at 49 k-points) on 4 vCPUs (Intel Xeon).", "HSE06 single point with band energies (12 atoms, 75 k-points, bands at 5 k-points): 29 s on 32 vCPUs (AMD EPYC).", "r²SCAN+SOC single point with band energies (12 atoms, 75 k-points, with a search for the band edges over many further k-points): 3.2 min on 16 vCPUs (Intel Xeon).", "r²SCAN+SOC single point with independent-particle optics (12 atoms, 75 k-points, 9,375-point k-mesh for the optics, 94 empty bands): 21 min on 32 vCPUs (AMD EPYC).", "r²SCAN single point with independent-particle optics (12 atoms, 75 k-points, 9,375-point k-mesh for the optics, 47 empty bands): 3.9 min on 16 vCPUs (Intel Xeon).", "r²SCAN single point with independent-particle optics (12 atoms, 81 k-points, 47 empty bands, k·p interpolation between the k-points): 9.4 min on 4 vCPUs (Intel Xeon).", "Together these used 14 vCPU-hours."]}}